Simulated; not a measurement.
{"formula": "K3LiTh2O6", "space_group": "C2/m", "property": "relaxed structure and formation energy", "method": {"name": "r²SCAN", "program": "our DFT code", "known_error": "On oxides and halides in our tests, it missed measured formation enthalpies by 0.07 eV per atom and volumes by 1% on average. Its competing phases and elements may have used any of our builds. Put on one zero, their energies agreed within 0.13 meV per atom in nine of ten, but about one magnetic run in fifty ended in another state."}, "notes": ["A learned potential took the relaxation's first steps, and DFT finished it. No distortion of lower symmetry was looked for, except any that an order of spins or orbitals brings, so the crystal may be unstable against one.", "The values with spin–orbit coupling rest on a further run, with no atom moved. All the others leave it out. In our tests on ThN and ThTe, the coupling raised the formation energy by 0.01 eV per atom in our DFT code, but by 0.06 and 0.03 in VASP.", "The hull is built from a list of measured and predicted phases of these elements, in the same method. Most of those were relaxed by a learned potential and then loosely by DFT, which in a few left the potential's cell as it was.", "In our tests the cohesive energies of Th to Cm missed by up to 1 eV per atom.", "A label such as K1 counts that element's sites, in the structure's order.", "The formation energy is relative to bcc K, bcc Li, fcc Th and O₂ molecules.", "Our list of phases has no other structure of this formula, so none was compared.", "Thorium has no stable isotope, so this crystal is radioactive.", "The gap in r²SCAN is typically 20 to 30% too narrow, by our tests.", "With spin–orbit coupling a gap in r²SCAN is usually too narrow, so it needn't be nearer the real one than the gap without."], "values": {"formation_energy_eV_per_atom": -2.8, "energy_above_hull_meV_per_atom": 80, "cohesive_energy_eV_per_atom": 5.55, "band_gap_eV": 4.49, "gap_is_direct": true, "least_direct_gap_eV": 4.49, "density_g_per_cm3": 5.46, "volume_Å3_per_atom": 17.36, "magnetic_order": "none", "formation_energy_with_spin_orbit_eV_per_atom": -2.802, "band_gap_with_spin_orbit_eV": 4.25, "least_direct_gap_with_spin_orbit_eV": 4.25, "dimensions_of_bonding": 3, "is_polar": false, "nearest_neighbours_Å": {"Th–O": 2.33, "Li–O": 2.49, "K–O": 2.72}, "neighbours": {"K1": "6 O (2 at 2.72 and 4 at 2.88 Å) [KO₆ octahedron, angles 77 to 103°]", "K2": "6 O (2 at 2.77, 2 at 2.80 and 2 at 2.86 Å) [KO₆ octahedron, angles 76 to 107°]", "Li": "6 O (2 at 2.49 and 4 at 2.57 Å) [LiO₆ octahedron, angles 81 to 99°]", "Th": "6 O (2 at 2.33 and 4 at 2.34 Å) [ThO₆ octahedron, angles 79 to 97°]", "O1": "2 Th at 2.34 Å, 1 Li at 2.49 Å and 3 K (1 at 2.72 and 2 at 2.80 Å)", "O2": "2 Th at 2.33 and 2.34 Å, 1 Li at 2.57 Å and 3 K (1 at 2.77, 1 at 2.86 and 1 at 2.88 Å)"}, "shortest_distances_of_other_pairs_Å": {"K–K": 3.32, "Th–Th": 3.59, "Li–Th": 3.59, "K–Li": 3.66, "K–Th": 3.73}, "lowest_mixture_of_other_formulas": [{"formula": "K2ThO3", "space_group": "C2/c", "share_of_atoms": 0.75, "formation_energy_eV_per_atom": -2.812, "structure_is_from": "the Materials Project"}, {"formula": "Li2O", "space_group": "Fm-3m", "share_of_atoms": 0.125, "formation_energy_eV_per_atom": -1.982, "structure_is_from": "the Materials Project"}, {"formula": "ThO2", "space_group": "Fm-3m", "share_of_atoms": 0.125, "formation_energy_eV_per_atom": -4.194, "structure_is_from": "the Materials Project"}], "energy_above_that_mixture_meV_per_atom": 80}, "structure": {"cell": {"a": 6.215, "b": 10.812, "c": 6.518, "beta": 108}, "sites": [["K", "2a", 0, 0, 0], ["K", "4g", 0, 0.3465, 0], ["Li", "2d", 0, 0.5, 0.5], ["Th", "4h", 0, 0.1671, 0.5], ["O", "4i", 0.2082, 0, 0.69], ["O", "8j", 0.245, 0.3192, 0.697]], "relaxed_in": "r²SCAN", "before_relaxation": {"source": "a calculated one from the Alexandria database", "space_group": "C2/m", "cell": {"a": 6.256, "b": 10.876, "c": 6.598, "beta": 108.01}, "sites": [["K", "2a", 0, 0, 0], ["K", "4g", 0, 0.3453, 0], ["Li", "2d", 0, 0.5, 0.5], ["Th", "4h", 0, 0.1671, 0.5], ["O", "4i", 0.2054, 0, 0.6898], ["O", "8j", 0.2453, 0.3185, 0.6948]]}}, "notes_on_the_results": {"notes": ["Through its 6 O, Li shares edges with 6 Th. Through its 6 O, Th shares edges with 3 Li and 3 Th. That count leaves out K.", "No moments survive from a start with parallel spins.", "The band gap is direct, at Γ."]}, "run_times": {"relaxation_and_ground_state": ["The learned potential PET-MAD, first guess at the structure, which DFT may not use (12 atoms): 16 s on 4 vCPUs (AMD EPYC).", "Our DFT code, r²SCAN single point, 3 runs (12 atoms): from 3 s (30 k-points) to 9 s (192 k-points) on 4 vCPUs (AMD EPYC), summing to 19 s.", "Our DFT code, r²SCAN relaxation (12 atoms, 45 k-points, 5 steps): 7 s on 4 vCPUs (AMD EPYC).", "Our DFT code, r²SCAN single point with band energies (12 atoms, 45 k-points, bands at 118 k-points): 5 s on 16 vCPUs (AMD EPYC).", "Our DFT code, r²SCAN single point with band energies (12 atoms, 45 k-points, bands at 15 k-points): 4 s on 4 vCPUs (AMD EPYC).", "Our DFT code, r²SCAN+SOC single point with band energies, 2 runs (12 atoms, 30 k-points): 5 s (bands at 9 k-points) and 13 s (with a search for the band edges over many further k-points) on 16 vCPUs.", "Together these used 9.2 vCPU-minutes."]}}